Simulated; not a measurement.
{"formula": "Sc3HfBi4", "space_group": "Cmmm", "property": "electric field gradients and quadrupole couplings", "method": {"name": "r²SCAN+rVV10", "program": "dft", "known_error": "In our tests on 74 crystals, 83 quadrupole couplings of various elements lay typically 10% from the measured ones, and within 25% four times in five, though small ones can be far off."}, "notes": ["The gradients are for atoms at rest. Vzz is the tensor's principal value of largest size. A coupling is the size of eQVzz/h, for the isotope's tabulated quadrupole moment Q (Stone, IAEA, INDC(NDS)-0833, 2021, and for Bi arXiv:2503.19488). A site's number counts its element's sites in the structure's order. The gradients are calculated with harder PAW data than usual, which can change the gradients at elements other than Bi by about a tenth.", "Spin–orbit coupling is left out, which can move the gradients at and beside Hf and Bi. In our tests it moved some heavy elements' by next to nothing, and Bi's in Bi₂Se₃ by over half."], "caution": "Some of these results are doubtful; see the notes after them.", "structure": {"cell": {"a": 8.437, "b": 11.917, "c": 4.208}, "sites": [["Sc", "2a", 0, 0, 0], ["Sc", "4f", 0.25, 0.25, 0.5], ["Hf", "2b", 0.5, 0, 0], ["Bi", "4h", 0.2508, 0, 0.5], ["Bi", "4i", 0, 0.2505, 0]], "relaxed_in": "r²SCAN+rVV10", "starting_structure": "a calculated one from the Alexandria database"}, "values": {"sites": {"Sc1": {"Vzz_1e21_V_per_m2": 0.3, "asymmetry": 0.23, "isotope": "45Sc", "quadrupole_coupling_size_MHz": 1.62, "highest_NQR_line_MHz": 0.345}, "Sc2": {"Vzz_1e21_V_per_m2": 0.38, "asymmetry": 0.63, "isotope": "45Sc", "quadrupole_coupling_size_MHz": 2.02, "highest_NQR_line_MHz": 0.415}, "Hf": {"Vzz_1e21_V_per_m2": 2.15, "asymmetry": 0.16, "isotope": "177Hf", "quadrupole_coupling_size_MHz": 176, "highest_NQR_line_MHz": 37.5}, "Bi1": {"Vzz_1e21_V_per_m2": -1.67, "asymmetry": 0.64, "Vzz_axis": "along b (towards a neighbouring Sc)", "isotope": "209Bi", "quadrupole_coupling_size_MHz": 17.0, "highest_NQR_line_MHz": 2.74}, "Bi2": {"Vzz_1e21_V_per_m2": 1.73, "asymmetry": 0.13, "Vzz_axis": "along b (along its bonds to Hf and Sc)", "isotope": "209Bi", "quadrupole_coupling_size_MHz": 17.6, "highest_NQR_line_MHz": 2.93}}}, "ground_state": {"method": "r²SCAN+rVV10", "program": "dft", "energy_above_hull_meV_per_atom": 50, "magnetic_order": "none"}, "notes_on_the_results": {"notes": ["By Löwdin's projections, Bi1's p orbital along the axis of Vzz holds 1.33 electrons, and the two across it 1.31 each on average; Bi2's p orbital along the axis of Vzz holds 1.33 electrons, and the two across it 1.34 each on average. These counts move charge from anions to cations, so they compare only between sites with like neighbours, and to about 0.03 electron. In our tests an imbalance of under 0.2 electron followed the gradient poorly.", "At Sc1, Sc2 and Hf, a coarser mesh of k-points may change the gradient by up to a quarter, or by 0.04 × 10²¹ V/m² where it is small."]}, "run_times": {"this_property": ["r²SCAN+rVV10 single point with electric field gradients, 2 runs (8 atoms, 800 eV cutoff): 42 s (864 k-points) and 71 s (1,920 k-points) on 16 vCPUs (AMD EPYC).", "r²SCAN+rVV10 single point (8 atoms, 432 k-points): 16 s on 16 vCPUs (AMD EPYC).", "Together these used 34 vCPU-minutes."]}}